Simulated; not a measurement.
{"material": "Pm-3m LaMg(100) on R-3m LiPb(10-11)", "family": "joints between two conductors", "design": {"substrate": "LiPb", "film": "LaMg", "fit": 1}, "method": "One abrupt interface between two stoichiometric slabs in vacuum, at 0 K, with the film strained to the substrate. Indices are on the axes of each space group's standard setting. Each crystal was relaxed beforehand in r²SCAN+rVV10 in VASP. The learned potential PET-MAD ranked its faces and endings, and with D3 chose the arrangement, and but for magnetic metals and some other magnets set the film's thinning and inner displacements and each slab's far face, which DFT holds as they are. r²SCAN+rVV10 in our DFT code (PAW, 480 eV, dipole correction) relaxed up to 6 Å on each side of the interface, and the same atoms of each slab alone, for up to three pairs of endings. The values are those of the pair with the highest work of separation less the cost of its two cuts, which is the potential's less what the bare slabs gain in DFT.", "check_against_measurements": {"summary": "The works were compared with published values for 30 pairs. The 6 pairs of solid elements, whose values rest on estimated surface energies, were 0.27 J/m² off (root mean square), but the 24 of a metal on a carbide, nitride or boride, mostly measured as liquid drops and then raised by 28% (the median by which the solid metals' calculated surface energies exceed their liquids' measured surface tensions), were 1.3 J/m² too high on average, and their differences hardly beat predicting none (1.15 against 1.26 J/m²). The work functions of 41 faces, nearly all of elements, were 0.31 eV off, and 0.11 eV too low on average. Works between other compounds, and the distance, are unchecked. About a fifth of the library was added after this comparison: most of its magnets, ordered alloys and semimetals, every crystal of over 24 atoms, and those with Pr, Nd or a noble gas.", "properties": {"work of separation": {"bar": "missed, with an error in a change of 1.18 J/m², against a bar of 0.45 and 1.44 for predicting no change", "least_change_taken_as_resolved": "1.45 J/m²"}, "contact potential": {"bar": "missed, with an error in a change of 0.41 eV, against a bar of 0.30 and 0.82 for predicting no change", "least_change_taken_as_resolved": "0.45 eV"}}}, "warnings": ["Nothing tests how far the two crystals would react in time, or whether this interface could be grown. Other faces, endings or oxygen contents can give very different values."], "substrate": {"formula": "LiPb", "space_group": "R-3m", "lattice_lengths_A": [4.973, 4.973, 6.115], "face": "(10-11)", "cells_in_the_ending": 1, "outer_planes_before_relaxing": "Pb, Li at 1.8 Å", "on_the_relaxed_bare_face": "each element's outermost atom lies at a depth of 0.0 Å for Pb and 1.7 Å for Li", "bare_work_function_eV": 4.11}, "film": {"formula": "LaMg", "space_group": "Pm-3m", "lattice_lengths_A": [3.963, 3.963, 3.963], "face": "(100)", "cells_in_the_ending": 1, "outer_planes_before_relaxing": "La, Mg at 2.0 Å", "on_the_relaxed_bare_face": "each element's outermost atom lies at a depth of 0.0 Å for La and 1.9 Å for Mg", "note": "The lattice lengths are the unstrained crystal's, and the bare levels the strained film's.", "bare_work_function_eV": 2.54}, "fit": "4 cells of LaMg(100) on 5 of LiPb(10-11), with [001] along [2-31-1], in 62.0 Å² and 64 atoms; the film is strained by −0.5% and −0.8% in the plane and +0.9% along its normal", "values": {"work_of_separation_J_per_m2": 1.8, "shortest_distance_across_A": 3.18, "contact_potential_eV": -1.57}, "standard_errors": {}, "definitions": {"work_of_separation_J_per_m2": "The energy to part the interface into two relaxed slabs, with the film still strained.", "shortest_distance_across_A": "The shortest distance between an atom of the substrate and one of the film.", "contact_potential_eV": "The film's work function less the substrate's, on the bare faces that join."}, "search": ["the learned potential PET-MAD, with D3's dispersion, relaxed 32 placings of 4 pairs of endings, and has a work of separation of 1.78 J/m² for this one", "LiPb ends, before relaxing and in one cell of its face, in Pb, Li at 1.8 Å", "LaMg ends, before relaxing and in one cell of its face, in La, Mg at 2.0 Å"], "other_endings": ["in the same DFT with LaMg ending in Mg, La at 2.0 Å, which ranks 0.37 J/m² behind: contact potential −0.63 eV and work of separation 1.42 J/m², with a bare work function of 3.48 eV for LaMg and Mg–Pb nearest across (its joined cell's furthest atom, of La, moved 1.01 Å; less sure, for a slab that may have changed form)", "in the same DFT with LiPb ending in Li, Pb at 1.8 Å and LaMg ending in Mg, La at 2.0 Å, which ranks 0.91 J/m² behind: contact potential +0.65 eV and work of separation 0.89 J/m², with a bare work function of 2.83 eV for LiPb, a bare work function of 3.48 eV for LaMg and Mg–Li nearest across (its joined cell's furthest atom, of La, moved 0.68 Å; less sure, for a slab that may have changed form)"], "bonding": "shortest distance across 3.18 Å (La–Pb, the film's atom first); contacts within 1.17 times their covalent radii and 0.7 Å of both atoms' shortest: La–Pb 22.6 per nm² at 3.18–3.86 Å", "structure": {"cell_A": [[-7.033, 3.521, 0.0], [-3.54, -7.042, 0.0], [0.0, 0.0, 38.4]], "symbols": "Li Pb Li Pb Li Pb Li Pb Li Pb Li Pb Li Pb Li Pb Li Pb Li Pb Li Pb Li Pb Li Pb Li Pb Li Pb Li Pb Li Pb Li Pb Li Pb Li Pb Mg La Mg La Mg La Mg La Mg La Mg La Mg La Mg La Mg La Mg La Mg La Mg La", "substrate_atoms": 40, "positions_from_the_learned_potential_A": [[-7.02, -3.49, 7.0], [-5.26, -1.73, 8.48], [-7.02, -3.49, 10.22], [-5.26, -1.74, 11.95], [-7.03, -3.5, 13.71], [-5.26, -1.68, 15.47], [-7.04, -3.48, 17.13], [-5.35, -1.56, 18.81], [-7.01, 0.03, 7.0], [-5.25, 1.79, 8.48], [-7.01, 0.03, 10.22], [-5.25, 1.78, 11.95], [-7.02, 0.02, 13.71], [-5.25, 1.71, 15.47], [-7.25, 0.06, 17.23], [-5.2, 1.55, 18.79], [-3.5, -3.49, 7.0], [-1.74, -1.73, 8.48], [-3.5, -3.49, 10.22], [-1.74, -1.74, 11.95], [-3.51, -3.5, 13.71], [-1.75, -1.74, 15.36], [-3.44, -3.26, 17.26], [-1.7, -1.8, 19.4], [-3.49, 0.03, 7.0], [-5.27, -5.25, 8.48], [-3.49, 0.03, 10.22], [-5.27, -5.26, 11.95], [-3.5, 0.02, 13.71], [-5.22, -5.27, 15.48], [-3.24, -0.07, 17.3], [-5.07, -5.19, 18.8], [-10.55, -3.49, 7.0], [-8.78, -1.73, 8.48], [-10.54, -3.49, 10.22], [-8.78, -1.74, 11.95], [-10.55, -3.5, 13.71], [-8.86, -1.74, 15.46], [-7.07, 3.29, 17.26], [-8.98, -1.8, 18.81], [-1.74, -1.78, 31.4], [-7.9, -0.89, 29.4], [-1.74, -1.77, 27.39], [-7.95, -0.91, 25.4], [-1.73, -1.74, 23.43], [-7.38, -0.71, 21.36], [-5.25, -0.02, 31.4], [-4.38, -2.65, 29.4], [-5.25, -0.01, 27.39], [-4.4, -2.61, 25.42], [-5.23, 0.02, 23.6], [-4.14, -3.17, 21.29], [-3.51, -5.3, 31.4], [-6.13, 2.63, 29.4], [-3.51, -5.29, 27.39], [-6.11, 2.6, 25.42], [-3.56, -5.3, 23.6], [-9.87, -3.87, 21.29], [-7.02, -3.54, 31.4], [-2.61, 0.87, 29.4], [-7.02, -3.53, 27.39], [-2.58, 0.88, 25.44], [-7.0, -3.58, 23.36], [-3.15, 0.63, 21.26]], "relaxed_positions_A": [[-7.02, -3.49, 7.0], [-5.26, -1.73, 8.48], [-7.02, -3.49, 10.22], [-5.26, -1.74, 11.95], [-7.03, -3.5, 13.71], [-5.31, -1.7, 15.44], [-7.05, -3.5, 17.27], [-5.24, -1.54, 18.72], [-7.01, 0.03, 7.0], [-5.25, 1.79, 8.48], [-7.01, 0.03, 10.22], [-5.25, 1.78, 11.95], [-7.02, 0.02, 13.71], [-5.21, 1.72, 15.45], [-7.28, 0.07, 17.14], [-5.28, 1.55, 18.7], [-3.5, -3.49, 7.0], [-1.74, -1.73, 8.48], [-3.5, -3.49, 10.22], [-1.74, -1.74, 11.95], [-3.51, -3.5, 13.71], [-1.75, -1.75, 15.26], [-3.44, -3.26, 17.14], [-1.74, -1.77, 19.23], [-3.49, 0.03, 7.0], [-5.27, -5.25, 8.48], [-3.49, 0.03, 10.22], [-5.27, -5.26, 11.95], [-3.5, 0.02, 13.71], [-5.23, -5.22, 15.45], [-3.24, -0.07, 17.15], [-5.07, -5.29, 18.71], [-10.55, -3.49, 7.0], [-8.78, -1.73, 8.48], [-10.54, -3.49, 10.22], [-8.78, -1.74, 11.95], [-10.55, -3.5, 13.71], [-8.84, -1.79, 15.44], [-7.09, 3.28, 17.14], [-9.01, -1.72, 18.72], [-1.73, -1.77, 31.45], [-7.89, -0.89, 29.45], [-1.73, -1.76, 27.44], [-7.93, -0.9, 25.45], [-1.73, -1.76, 23.44], [-7.34, -0.64, 21.2], [-5.24, -0.01, 31.45], [-4.37, -2.65, 29.45], [-5.24, -0.0, 27.44], [-4.39, -2.6, 25.46], [-5.24, -0.0, 23.61], [-4.14, -3.22, 21.2], [-3.5, -5.29, 31.45], [-6.12, 2.63, 29.45], [-3.5, -5.29, 27.44], [-6.09, 2.59, 25.45], [-3.51, -5.29, 23.62], [-9.93, -3.83, 21.18], [-7.01, -3.53, 31.45], [-2.6, 0.87, 29.45], [-7.01, -3.52, 27.44], [-2.55, 0.9, 25.46], [-7.01, -3.55, 23.35], [-3.2, 0.62, 21.18]], "largest_force_eV_per_A": 0.076}, "run_times": ["structure search with the learned potential PET-MAD and D3 (64 atoms): 99 s on 16 vCPUs (AMD EPYC).", "r²SCAN+rVV10 relaxation of a slab in our DFT code, 5 runs (40 to 64 atoms): 25 to 71 s each on 16 vCPUs (AMD EPYC).", "r²SCAN+rVV10 single point of a slab in our DFT code, 5 runs (40 to 64 atoms): 13 to 68 s each on 16 vCPUs (AMD EPYC).", "r²SCAN+rVV10 relaxation of a slab in our DFT code, 2 runs (24 atoms): 57 to 65 s each on 16 vCPUs (AMD EPYC).", "r²SCAN+rVV10 single point of a slab in our DFT code, 2 runs (24 atoms): 41 to 57 s each on 16 vCPUs (AMD EPYC)."]}